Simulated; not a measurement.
{"formula": "Sc2NiGeSi", "space_group": "C2/m", "property": "surface energy and work function", "of": {"face": "(2 0 -1)", "termination": "Sc, with Si at 0.22 Å beneath it as cut"}, "method": {"name": "r²SCAN on a slab", "program": "dft", "known_error": "In our r²SCAN tests on four faces of Fe and Ni, work functions were 0.25 to 1.0 eV too low, and Fe's mean surface energy matched measurement; other magnets' are untested."}, "notes": ["The slab was started in the crystal's magnetic order, and no other was tried at the face.", "The surface stress is rough: in our test on one face of a metal, it went from 0.8 to 1.9 N/m with the mesh and the thickness.", "The slab is bare and stoichiometric. A learned potential (PET-OMat) chose its cut and starting positions, from which r²SCAN relaxed it. A reconstruction may have been missed, and no other thickness was tried.", "The remaining notes are on the crystal's structure and ground state.", "r²SCAN can give a metal moments that are too large, or that the real one lacks, and can choose the wrong order."], "structure": {"cell": {"a": 9.828, "b": 3.986, "c": 9.54, "beta": 118.27}, "sites": [["Sc", "4i", -0.0024, 0, 0.1701], ["Sc", "4i", 0.1841, 0, 0.6058], ["Ni", "4i", 0.2717, 0, 0.1304], ["Ge", "4i", 0.4805, 0, 0.6247], ["Si", "4i", 0.357, 0, 0.9332]], "relaxed_in": "r²SCAN", "starting_structure": "a calculated one from the Open Quantum Materials Database", "slab": {"atoms": 30, "thickness_A": 14.7, "surface_cell": {"a": 3.99, "b": 8.64, "gamma": 76.7}}}, "values": {"surface_energy_J_per_m2": 1.24, "work_function_eV": 3.2, "tensile_surface_stress_averaged_over_directions_N_per_m": 0.3, "outer_atoms_move_out_from_slab_middle_A": {"Sc": -0.19}}, "ground_state": {"method": "r²SCAN", "program": "dft", "energy_above_hull_meV_per_atom": 2, "magnetic_order": "ferromagnetic"}, "notes_on_the_results": {"notes": ["The cut breaks 20.9 Sc–Sc (3.27 to 3.49 Å), 11.9 Sc–Si (2.88 Å), 6.0 Sc–Ge (2.83 Å), 6.0 Sc–Ni (2.89 Å) and 3.0 Si–Si (2.48 Å) bonds per nm², for the two new faces together."]}, "run_times": {"this_property": ["The learned potential PET-OMat, first guess at the structure, which DFT may not use (10 atoms): 8 s on 4 vCPUs (Intel Xeon).", "The learned potential PET-OMat, screening and relaxations of candidate slabs, 3 runs (at most 96 atoms): from 23 s (1 face) to 3.5 min (15 faces) on 16 vCPUs, summing to 4.3 min.", "r²SCAN relaxation in a fixed cell, 3 runs (spin-polarised, cell with vacuum): from 2.0 min (20 atoms, 100 k-points, 6 steps) to 4.2 min (30 atoms, 50 k-points, 5 steps) on 16 vCPUs (Intel Xeon), summing to 10 min.", "r²SCAN single point, 6 runs (spin-polarised): from 57 s (20 atoms, 196 k-points, cell with vacuum) to 6.2 min (60 atoms, 36 k-points, cell with vacuum) on 16 vCPUs, summing to 17 min.", "Together these used 8.5 vCPU-hours.", "These runs were for 3 cuts of its faces together."]}}